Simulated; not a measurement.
{"formula": "Tl2CaThSe4", "space_group": "P2/m", "property": "relaxed structure and formation energy", "method": {"name": "r²SCAN+rVV10", "program": "our DFT code"}, "notes": ["A learned potential took the relaxation's first steps, and DFT finished it. No distortion of lower symmetry was looked for, except any that an order of spins or orbitals brings, so the crystal may be unstable against one.", "The values with spin–orbit coupling rest on a further run, with no atom moved. All the others leave it out. In our tests on ThN and ThTe, the coupling raised the formation energy by 0.01 eV per atom in our DFT code, but by 0.06 and 0.03 in VASP.", "The hull is built from a list of measured and predicted phases of these elements, in the same method. Most of those were relaxed by a learned potential and then loosely by DFT, which in a few left the potential's cell as it was.", "In our tests the cohesive energies of Th to Cm missed by up to 1 eV per atom.", "Without spin–orbit coupling, which lowers free atoms of Tl, Pb, Bi and Po, the cohesive energy is too high.", "A label such as Tl1 counts that element's sites, in the structure's order.", "The formation energy is relative to hcp Tl, fcc Ca, fcc Th and trigonal Se.", "Our list of phases has no other structure of this formula, so none was compared.", "Thorium has no stable isotope, so this crystal is radioactive.", "The gap in r²SCAN+rVV10 is typically 20 to 30% too narrow, by our tests.", "With spin–orbit coupling a gap in r²SCAN+rVV10 is usually too narrow, so it needn't be nearer the real one than the gap without."], "values": {"formation_energy_eV_per_atom": -1.515, "energy_above_hull_meV_per_atom": 18, "cohesive_energy_eV_per_atom": 4.52, "band_gap_eV": 1.65, "gap_is_direct": false, "least_direct_gap_eV": 1.72, "density_g_per_cm3": 6.86, "volume_Å3_per_atom": 30.17, "magnetic_order": "none", "formation_energy_with_spin_orbit_eV_per_atom": -1.477, "band_gap_with_spin_orbit_eV": 1.51, "least_direct_gap_with_spin_orbit_eV": 1.68, "dimensions_of_bonding": 3, "is_polar": false, "nearest_neighbours_Å": {"Th–Se": 2.87, "Ca–Se": 2.97, "Tl–Se": 3.27}, "neighbours": {"Tl1": "6 Se (4 at 3.33 and 2 at 3.36 Å) [TlSe₆ octahedron, angles 80 to 100°]", "Tl2": "6 Se (2 at 3.27 and 4 at 3.31 Å) [TlSe₆ octahedron, angles 78 to 102°]", "Ca": "6 Se at 2.97 Å [CaSe₆ octahedron, angles 86 to 94°]", "Th": "6 Se (2 at 2.87 and 4 at 2.94 Å) [ThSe₆ octahedron, angles 86 to 94°]", "Se1": "1 Th at 2.87 Å, 2 Ca at 2.97 Å and 3 Tl (2 at 3.31 and 1 at 3.36 Å)", "Se2": "2 Th at 2.94 Å, 1 Ca at 2.97 Å and 3 Tl (1 at 3.27 and 2 at 3.33 Å)"}, "lowest_mixture_of_other_formulas": [{"formula": "Tl2ThSe3", "space_group": "C2/m", "share_of_atoms": 0.75, "formation_energy_eV_per_atom": -1.264, "structure_is_from": "Alexandria"}, {"formula": "CaSe", "space_group": "Fm-3m", "share_of_atoms": 0.25, "formation_energy_eV_per_atom": -2.337, "structure_is_from": "the Materials Project"}], "energy_above_that_mixture_meV_per_atom": 18}, "structure": {"cell": {"a": 7.322, "b": 4.299, "c": 8.056, "beta": 107.86}, "sites": [["Tl", "1a", 0, 0, 0], ["Tl", "1e", 0.5, 0.5, 0], ["Ca", "1f", 0, 0.5, 0.5], ["Th", "1g", 0.5, 0, 0.5], ["Se", "2m", 0.2444, 0, 0.7089], ["Se", "2n", 0.2683, 0.5, 0.2885]], "relaxed_in": "r²SCAN+rVV10", "before_relaxation": {"source": "a calculated one from the Alexandria database", "space_group": "P2/m", "cell": {"a": 7.416, "b": 4.345, "c": 8.135, "beta": 107.87}, "sites": [["Tl", "1a", 0, 0, 0], ["Tl", "1e", 0.5, 0.5, 0], ["Ca", "1f", 0, 0.5, 0.5], ["Th", "1g", 0.5, 0, 0.5], ["Se", "2m", 0.2453, 0, 0.7065], ["Se", "2n", 0.2712, 0.5, 0.2911]]}}, "notes_on_the_results": {"notes": ["Through its 6 Se, Tl1 shares edges with 6 Tl, 4 Ca and 2 Th, and corners with 6 Th. Through its 6 Se, Tl2 shares edges with 6 Tl, 2 Ca and 4 Th, and corners with 6 Ca. Through its 6 Se, Ca shares edges with 6 Tl, 2 Ca and 4 Th, and corners with 6 Tl. Through its 6 Se, Th shares edges with 6 Tl, 4 Ca and 2 Th, and corners with 6 Tl.", "No moments survive from a start with parallel spins.", "The band gap is indirect, from the zone-boundary point k = (0, 0, 0.5) to Γ. The least direct gap lies at the zone-boundary point k = (0, 0, 0.5). Here k is in the reciprocal axes of the conventional cell."], "on_the_method": {"known_error": "On compounds with a large volume per atom in our tests, it missed measured formation enthalpies by 0.06 eV per atom and volumes by 1.7% on average. Its competing phases and elements may have used any of our builds. Put on one zero, their energies agreed within 0.13 meV per atom in nine of ten, but about one magnetic run in fifty ended in another state."}}, "run_times": {"relaxation_and_ground_state": ["The learned potential PET-MAD, first guess at the structure, which DFT may not use (8 atoms): 11 s on 4 vCPUs (AMD EPYC).", "Our DFT code, r²SCAN+rVV10 single point, 2 runs (8 atoms): 10 s (32 k-points) and 12 s (36 k-points, spin-polarised) on 4 vCPUs (Intel Xeon).", "Our DFT code, r²SCAN+rVV10 relaxation (8 atoms, 36 k-points, 6 steps): 23 s on 4 vCPUs (Intel Xeon).", "Our DFT code, r²SCAN+rVV10 relaxation (8 atoms, 168 k-points, 5 steps): 19 s on 16 vCPUs (Intel Xeon).", "Our DFT code, r²SCAN+rVV10 single point with band energies (8 atoms, 36 k-points, bands at 101 k-points): 10 s on 16 vCPUs (Intel Xeon).", "Our DFT code, r²SCAN+rVV10 single point with band energies (8 atoms, 36 k-points, bands at 35 k-points): 16 s on 4 vCPUs (Intel Xeon).", "Our DFT code, r²SCAN+rVV10+SOC single point with band energies, 2 runs (8 atoms, 32 k-points): 16 s (bands at 14 k-points) and 19 s (with a search for the band edges over many further k-points) on 16 vCPUs (Intel Xeon).", "Together these used 22 vCPU-minutes."]}}